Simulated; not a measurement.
{"formula": "CsFeIrO6", "space_group": "P312", "property": "plasma frequency and Fermi velocity", "method": {"name": "r²SCAN+U (U = 2.5 eV on Fe)", "program": "The DFT code and BoltzTraP2 26.3.1", "known_error": "In our tests on 28 metals, its plasma frequencies missed the measured ones by 13% in the median and were mostly too high, most of all in the magnets Fe and FeSn, at 1.7 and 2.6 times the measured."}, "notes": ["BoltzTraP2 interpolated the bands from 229 irreducible k-points. The sums over the Fermi surface are at 300 K, without spin–orbit coupling. The plasma frequency is Drude's, unscreened. All electrons are taken to have one mean free path λ, which isn't calculated. Correlations that make electrons heavier are left out.", "These figures depend on the U, and this method can leave a real Mott insulator metallic.", "These are the figures of the magnetic order that is given, and can change much with that order.", "The remaining notes are on the crystal's structure and ground state.", "r²SCAN+U can choose the wrong magnetic order, or give one to a crystal that really has none."], "caution": "Some of these results are doubtful; see the notes after them.", "values": {"plasma_frequency_eV": 0.47, "rms_fermi_velocity_1e5_m_per_s": 0.89, "resistivity_times_mean_free_path_1e-16_ohm_m2": 224, "lowest_plasma_frequency_eV": 0.26, "highest_plasma_frequency_eV": 0.55, "resistivity_times_mean_free_path_along_best_axis_1e-16_ohm_m2": 178, "resistivity_times_mean_free_path_along_worst_axis_1e-16_ohm_m2": 460}, "structure": {"cell": {"a": 5.264, "c": 6.471}, "sites": [["Cs", "1a", 0, 0, 0], ["Fe", "1d", "1/3", "2/3", 0.5], ["Ir", "1f", "2/3", "1/3", 0.5], ["O", "6l", 0.426, 0.0159, 0.6707]], "relaxed_in": "r²SCAN+U (U = 2.5 eV on Fe)", "starting_structure": "a calculated one from the Alexandria database"}, "ground_state": {"method": "r²SCAN+U", "program": "dft", "energy_above_hull_meV_per_atom": 141, "magnetic_order": "antiferromagnetic", "kind_of_order_is_decided_in_this_method": false}, "notes_on_the_results": {"notes": ["The plasma frequency is 0.55 eV in the ab plane and 0.26 along c, with a root mean square of 0.47. On their own k-mesh, these sums have 0.19 states per eV and atom at the Fermi level.", "The resistivity times λ is 178 × 10⁻¹⁶ Ω m² in the ab plane and 460 along c, with a harmonic mean of 224.", "In this method it has few carriers, whose number rests on a slight overlap of the bands, so these figures are only rough.", "The remaining notes are on the crystal's structure and ground state.", "The magnetic order is undecided, since the lowest states are too close to rank with confidence.", "The crystal comes out as a metal with its U, which suits insulators: a U favours moments, and an order of charges or orbitals that would open a gap can be missed.", "Spin–orbit coupling takes the ground state's density of states at the Fermi level from 0.24 to 0.32 per eV per atom."]}, "run_times": {"this_property": ["r²SCAN+U single point with band energies, 5 runs (18 atoms, 324 k-points, spin-polarised): from 60 s (bands at 40 k-points) to 2.9 min (bands at 320 k-points) on 16 vCPUs (Intel Xeon), summing to 8.4 min.", "BoltzTraP2, band interpolation and Boltzmann transport, 3 runs (18 atoms, 10 bands): from 3 s (229 irreducible k-points) to 4 s (91 irreducible k-points) on 4 vCPUs (AMD EPYC), summing to 11 s.", "Together these used 2.3 vCPU-hours."]}}